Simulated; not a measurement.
{"formula": "CuAu6In", "space_group": "Amm2", "property": "optical response and colour of a metal", "method": {"name": "r²SCAN", "program": "dft", "known_error": "In our tests on 21 metals, its reflectance near 633 nm missed the measured one by 4 percentage points in the median, but by 19 to 28 in copper, TiN and AuAl₂, and in an earlier test by 38 in VN."}, "notes": ["The spectrum is that of independent particles, without local fields or spin–orbit coupling. The free electrons' damping isn't calculated, but taken as 0.1 eV. The transitions between bands are smeared by 0.1 eV, and their lifetimes, which would smooth peaks and dips, are left out.", "A reflectance is a flat surface's at normal incidence, and the colour is that of its mirror reflection in daylight. They and ε are means over polarisations. The film is free-standing and has that mean ε, and the sunlight is AM1.5G. The sphere is far smaller than the wavelength, and a value for a range is a mean over photon energy.", "r²SCAN puts the filled d bands of Au too high, so any transitions from them begin too low, in a true metal by some tenths of an eV.", "The lowest plasmon is taken as the first energy at which ε₁ rises through zero with an ε₂ under 2, or under 5 if that zero is sharp."], "structure": {"cell": {"a": 3.977, "b": 8.349, "c": 8.344}, "sites": [["Cu", "2a", 0, 0, 0], ["Au", "2a", 0, 0, 0.4831], ["Au", "2b", 0.5, 0, 0.2328], ["Au", "4d", 0, 0.2495, 0.7307], ["Au", "4e", 0.5, 0.2291, 0.978], ["In", "2b", 0.5, 0, 0.7295]], "relaxed_in": "r²SCAN", "starting_structure": "a calculated one from the Alexandria database"}, "values": {"unscreened_plasma_energy_of_free_electrons_eV": 7.35, "least_unscreened_plasma_energy_over_polarisations_eV": 7.15, "polarisation_of_plasmon_and_onset": "none, as they are those of the mean ε", "lowest_plasmon_eV": null, "interband_onset_eV": null, "reflectance_percent": {"450 nm": 53, "550 nm": 63, "633 nm": 75, "650 nm": 77}, "permittivity_at_633_nm": {"ε1": -11, "ε2": 7.5}, "interband_ε2": {"0.5 eV": 112, "0.75 eV": 36, "1 eV": 15, "1.25 eV": 7.7, "1.5 eV": 5.7, "2 eV": 7.0, "3 eV": 8.3, "5 eV": 4.7}, "plasmonic_quality_−ε1/ε2_at_633_nm": 1.5, "colour_CIELAB": {"L*": 84, "a*": 4, "b*": 10, "C*": 10}, "sunlight_absorbed_by_an_opaque_piece_percent": 21, "daylight_through_a_10_nm_film_percent": 40, "width_of_hyperbolic_range_eV": 0.0, "absorption_of_a_small_sphere_in_water_um2_per_um3": {"400 to 700 nm": 26, "700 to 1350 nm": 1.7}, "mean_interband_ε2_from_800_to_2500_nm": 25}, "ground_state": {"method": "r²SCAN", "program": "dft", "energy_above_hull_meV_per_atom": 25, "magnetic_order": "none"}, "notes_on_the_results": {"notes": ["The free electrons' plasma energy is 7.35 eV (7.1 along a, 7.6 along b and 7.3 along c). The mean ε₁ first rises through zero at 5.14 eV, but with an ε₂ of 4.8 that is too damped to count as a plasmon. With such a loss a zero counts only if its width is under a fifth of its energy, and this one's width is more than that energy. The mean ε has no plasmon up to 23 eV.", "Up to 8 eV, the mean ε₂ of the transitions between bands has a local peak of 8.5 at 2.8 eV. It is already over 1 at 0.3 eV, the lowest energy that is looked at, so no onset is given.", "At 633 nm, depending on the polarisation, it reflects 72% along a, 76% along b and 76% along c, a contrast of 5 points by the unrounded values.", "The absorption of a small sphere of it in water has no strong, clear peak between 0.5 and 5 eV, but rises to 74 μm² per μm³ by 5 eV. The sphere's plasmon needs ε₁ near −3.5 and a small ε₂.", "From 6.87 eV to 7.28 eV, ε₁ is negative for one polarisation and positive for another, and that is the widest of several such stretches. But to count as hyperbolic it has to be larger in size than ε₂ in both, and no such range is 0.05 eV wide. Within that stretch it comes nearest at 7.08 eV, where ε is 0.22 + 4.5i along a, 0.08 + 4.4i along b and −0.22 + 4.6i along c."]}, "run_times": {"this_property": ["r²SCAN single point with independent-particle optics (8 atoms, 448 k-points, 112-point k-mesh for the optics, 118 bands, k·p interpolation between the k-points): 82 s on 4 vCPUs (AMD EPYC)."]}}